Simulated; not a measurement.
{"formula": "MgGe2O5", "space_group": "P-1", "property": "point defect", "of": {"defect": "Sb on Ge's site", "site": ["Ge", "1b", 0, 0, 0.5]}, "method": {"name": "r²SCAN supercell at one k-point, searched from several starting structures in PBEsol, relaxed in VASP, given its energies by single points in our DFT code, corrected for its size, and set against HSE06's band edges", "program": "VASP 6.6.1 for the supercells' structures, with our DFT code for their energies, our DFT code for the band edges and the permittivity, and pydefect 0.10.1 for the correction", "known_error": "Twenty donors' levels were 0.15 eV from measured ones on average, but the seven deeper than 0.1 eV were 0.4 off and the worst 1.4; formation energies were 0.5 eV off for Schottky and Frenkel pairs, nearly all in halides, and a like calculation of neutral oxygen vacancies was 0.8 eV off. All those tests but the oxygen vacancies' had VASP's energies for the supercells, and not our DFT code's. The cells weren't relaxed again in our DFT code, which would usually change the energies only slightly."}, "notes": ["The remaining notes are on the crystal's structure and ground state.", "The gap in r²SCAN is typically 20 to 30% too narrow, by our tests."], "caution": "Some of these results are doubtful; see the notes after them.", "values": {"host_band_gap_eV": 4.66, "stable_charges": null, "transition_levels": [{"charges": "+1/0", "above_valence_band_eV": null, "below_conduction_band_eV": null}, {"charges": "0/-1", "above_valence_band_eV": null, "below_conduction_band_eV": null}], "formation_energy_with_fermi_level_at_valence_band_top_eV": {"+1": -2.51, "0": null, "-1": 5.9}, "formation_energy_with_fermi_level_in_mid_gap_eV": -0.18, "growth_for_these_energies": {"favours_the_defect": "most", "chemical_potentials_from_elements_at_0_K_eV": {"Sb": -0.38, "Ge": -1.24}, "in_equilibrium_with": ["the phases into which the crystal would decompose, in its place", "solid GeO₂ from the Materials Project", "solid MgGeO₃ from the Materials Project", "solid MgSb₂O₄ from the Materials Project", "solid MgSb₂O₆ from the Materials Project"]}, "unpaired_electrons": {"+1": 0, "0": 1, "-1": 0}}, "structure": {"cell": {"a": 5.081, "b": 5.491, "c": 6.727, "alpha": 105.87, "beta": 97.64, "gamma": 111.55}, "sites": [["Mg", "2i", 0.3628, 0.7321, 0.2604], ["Ge", "1a", 0, 0, 0], ["Ge", "1b", 0, 0, 0.5], ["Ge", "2i", 0.3083, 0.678, 0.7593], ["O", "2i", 0.0087, 0.356, 0.1507], ["O", "2i", 0.1215, 0.9542, 0.2504], ["O", "2i", 0.2847, 0.8559, 0.5776], ["O", "2i", 0.3122, 0.359, 0.6218], ["O", "2i", 0.408, 0.1965, 0.0045]], "relaxed_in": "r²SCAN", "starting_structure": "a guess, made by putting other elements into another crystal's structure, and relaxing or resizing it with learned potentials"}, "ground_state": {"method": "r²SCAN", "program": "our DFT code", "energy_above_hull_meV_per_atom": 33, "magnetic_order": "none"}, "notes_on_the_results": {"notes": ["Charges from +1 to −1 were calculated, in a supercell of 80 atoms whose images lie 9.6 Å apart. There, at one mean-value k-point, away from Γ, VASP relaxed 13 defect structures with PBEsol, and then, with r²SCAN, the best at each charge that the defect held. A relaxation stops, often at its first step in the second functional, once it is predicted to gain under 4 meV more in the first or 8 meV in the second, and that gain is counted. One that runs out of steps may have up to 50 meV left. The size correction (after Kumagai and Oba) uses a static permittivity of 10.5 to 12.9 by axis. Of three sites it is on the one that is lowest at a charge of +1, by 0.01 and 0.51 eV in PBEsol. Its other charges were started only there, and on another site its levels may differ.", "Aligned by the mean electrostatic potential, HSE06's valence-band top lies 0.89 eV below r²SCAN's, and its conduction-band bottom 0.30 eV above r²SCAN's, whose gap is 3.48 eV with the supercell's settings. Unless it is said below, a deep level stays put while those edges move, so its depth changes by that edge's shift.", "The formation energies and levels are from single points in our DFT code with r²SCAN, at the same k-point, on the structures that VASP relaxed: the perfect cell's and the defect's at charges of +1, 0 and −1, and also as the trapped electron distorts it. The elements' energies are our DFT code's too, as the chemical potentials are. The structures, the spins, the orbitals that decide which states count and the relaxation that follows a capture are VASP's. So are r²SCAN's own gap and band edges above.", "The charges' crossing (+1/−1) lies 4.20 eV above the valence-band top.", "At a charge of +1, it has 6 O at 1.94 to 2.01 Å, where Ge had 6 O at 1.85 to 1.96 Å. At a charge of −1, it has 6 O at 2.04 to 2.41 Å, where Ge had 6 O at 1.85 to 1.96 Å, and one O atom has moved 0.7 Å away from the defect's site. At a charge of 0 the defect has the localised electron. 31% of its orbital is on one Sb, with 50% in all on six O nearby. The Sb's 6 bonds to O, of 1.94 to 2.01 Å, lengthen by between 0.09 and 0.14 Å.", "These energies put the crystal 33 meV per atom above its competing phases of other formulas, so it is taken as level with them, which narrows the chemical potentials' range or fixes them.", "The following capture's numbers are only for information, and aren't settled, since the energy of one of its two charges isn't. At a charge of 0 the defect can capture a hole from the valence-band top, which frees 4.10 eV. The atoms then move, by 2.0 amu^½ Å in mass-weighted distance, and give 1.37 eV to phonons, so the emission peaks at 2.73 eV. Of that relaxation, 0.39 eV is the correction for the cell's size, mostly for the ions' polarisation beyond it. The motion and its forces are only those within the cell. By the forces that set off that motion, the phonons' mean energy is 75 meV, and so the Huang–Rhys factor is 18. That makes the band 0.76 eV wide at half its height in the cold, and 0.80 eV at 300 K. The two states' parabolas cross 1.4 eV up, which is the classical barrier to capture without light. Any error in HSE06's gap passes into these energies.", "At a charge of 0 the electron is loosely trapped. In our tests such ones came out up to 1.1 eV deeper than in HSE06, so that charge's energy and levels aren't settled.", "These numbers aren't settled, and are only for information. The charges that came out stable are +1, 0 and −1. With the Fermi level at the valence-band top, the formation energy came out at 1.59 eV at a charge of 0. A localised carrier's energy is from an orbital of the distorted cell without it, and moves with its band edge from r²SCAN to HSE06. Counted from the valence-band top, the runs put the level (+1/0) at 4.10 eV and the level (0/−1) at 4.31 eV.", "O₂ is taken as no richer than at 1000 K and 1 bar, and all else is at 0 K. With the Fermi level less than 2.51 eV above the valence-band top its energy is below zero, so it would form until it had pushed the Fermi level back.", "Only the nearest neighbours are listed, so longer bonds may be left out. HSE06 often makes so wide a gap too narrow, by a few tenths of an eV or, in the widest, by over 2 eV, so levels may lie further from one edge or both than is given, and one just inside the true gap may be missed. The edges' error also passes into the formation energies of charged states, and of those with a shallow or localised carrier.", "The remaining notes are on the crystal's structure and ground state.", "Learned potentials relaxed some other structures of this formula and put them higher, and DFT didn't calculate them, so one may still be lower."]}, "run_times": {"this_property": ["Our DFT code, r²SCAN single point (16 atoms, 60 k-points): 7 s on 4 vCPUs (AMD EPYC).", "Our DFT code, HSE06 single point with band energies (16 atoms, 48 k-points, bands at 1 k-point): 63 s on 16 vCPUs (AMD EPYC).", "Our DFT code, r²SCAN single point with band energies (16 atoms, 120 k-points, bands at 4 k-points): 7 s on 16 vCPUs (AMD EPYC).", "Our DFT code, r²SCAN DFPT Γ-point phonons, permittivity and Born charges with their ground state (16 atoms, 60 k-points, further k-points of its own for the field's response): 37 s on 16 vCPUs (AMD EPYC).", "pydefect, finite-size charge corrections, 19 runs: 2 to 4 s each on 4 vCPUs, summing to 45 s.", "Our DFT code, r²SCAN single point, 5 runs (80 atoms, 1 k-point): from 15 s to 59 s (charged cell) on 4 vCPUs (Intel Xeon), summing to 2.4 min.", "Our DFT code, r²SCAN single point with band energies (16 atoms, 120 k-points, bands at 15 k-points): 75 s on 4 vCPUs (Intel Xeon).", "Its runs, timed or not, include those on the perfect crystal, and any on an element, but not those behind its hull of competing phases."]}}